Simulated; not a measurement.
{"formula": "K3NaCr2Cl9", "space_group": "P-3m1", "property": "electric field gradients and quadrupole couplings", "method": {"name": "r²SCAN+U+rVV10 (U = 1 eV on Cr)", "program": "dft", "known_error": "In our tests on 74 crystals, none a known magnet or with a U, 83 quadrupole couplings lay typically 10% from the measured ones, but small ones can be far off, and in four salts with nearly degenerate d orbitals Fe's Mössbauer splittings were mostly 1.6 to 3 times too large."}, "notes": ["The gradients are for atoms at rest. Vzz is the tensor's principal value of largest size. A coupling is the size of eQVzz/h, for the isotope's tabulated quadrupole moment Q (Stone, IAEA, INDC(NDS)-0833, 2021). A site's number counts its element's sites in the structure's order.", "The remaining notes are on the crystal's structure and ground state.", "In our tests on five chlorides and bromides, the gap in r²SCAN with a U was up to 1.5 eV too narrow.", "r²SCAN+U+rVV10 can choose the wrong magnetic order, or give one to a crystal that really has none."], "caution": "The crystal's structure or ground state is in some doubt; see the notes after the results.", "values": {"sites": {"K1": {"Vzz_1e21_V_per_m2": -0.41, "asymmetry": 0.36, "isotope": "39K", "quadrupole_coupling_size_MHz": 0.596, "highest_NQR_line_MHz": 0.304}, "K2": {"Vzz_1e21_V_per_m2": 0.29, "asymmetry": 0.54, "isotope": "39K", "quadrupole_coupling_size_MHz": 0.416, "highest_NQR_line_MHz": 0.218}, "Na": {"Vzz_1e21_V_per_m2": -0.31, "asymmetry": 0.29, "isotope": "23Na", "quadrupole_coupling_size_MHz": 0.784, "highest_NQR_line_MHz": 0.398}, "Cr": {"Vzz_1e21_V_per_m2": -5.53, "asymmetry": 0.02, "isotope": "53Cr", "quadrupole_coupling_size_MHz": 20.1, "highest_NQR_line_MHz": 10.0}, "Cl1": {"Vzz_1e21_V_per_m2": 15.4, "asymmetry": 0.01, "Vzz_axis": "towards a neighbouring Cr", "isotope": "35Cl", "quadrupole_coupling_size_MHz": 30.5, "highest_NQR_line_MHz": 15.2}, "Cl2": {"Vzz_1e21_V_per_m2": 10.4, "asymmetry": 0.02, "isotope": "35Cl", "quadrupole_coupling_size_MHz": 20.6, "highest_NQR_line_MHz": 10.3}}}, "structure": {"cell": {"a": 6.996, "c": 8.653}, "sites": [["K", "1a", 0, 0, 0], ["K", "2d", "1/3", "2/3", 0.3456], ["Na", "1b", 0, 0, 0.5], ["Cr", "2d", "1/3", "2/3", 0.8368], ["Cl", "3e", 0.5, 0, 0], ["Cl", "6i", 0.173, 0.827, 0.6823]], "relaxed_in": "r²SCAN+U+rVV10 (U = 1 eV on Cr)", "starting_structure": "a calculated one from the Alexandria database"}, "ground_state": {"method": "r²SCAN+U+rVV10", "program": "dft", "energy_above_hull_meV_per_atom": 39, "magnetic_order": "ferromagnetic", "kind_of_order_is_decided_in_this_method": false}, "notes_on_the_results": {"notes": ["By Löwdin's projections, Cl1's p orbital along the axis of Vzz holds 1.69 electrons, and the two across it 1.94 each on average; Cl2's p orbital along the axis of Vzz holds 1.74 electrons, and the two across it 1.94 each on average. These counts move charge from anions to cations, so they compare only between sites with like neighbours, and to about 0.03 electron. In our tests such counts followed large changes of a gradient, but not always those of about 10%.", "The gradients are those of the magnetic state, whose order, uneven filling of the orbitals or slight distortion can give a site a gradient or an asymmetry that the structure's symmetry forbids. Where it makes a site's atoms differ, the largest is given. Vzz runs from +14.3 to +15.4 at Cl1 and from +7.6 to +10.4 at Cl2. An NQR line leaves out the hyperfine field of that order, which would split it.", "The remaining notes are on the crystal's structure and ground state.", "The magnetic order is undecided, since the lowest states are too close to rank with confidence.", "In its magnetic order, a distortion strains the crystal by up to 1.1% and shifts atoms by up to 0.04 Å, which is averaged out in the structure that is given.", "The electrons with a U may settle in several states, and this is the lowest that a search found in this cell."]}, "run_times": {"this_property": ["r²SCAN+U+rVV10 single point with electric field gradients (15 atoms, 120 k-points, spin-polarised): 38 s on 16 vCPUs (Intel Xeon).", "r²SCAN+U+rVV10 single point (15 atoms, 120 k-points, spin-polarised): 53 s on 16 vCPUs (Intel Xeon).", "Together these used 24 vCPU-minutes."]}}